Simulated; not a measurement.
{"formula": "La2Si2O7", "space_group": "P1", "property": "point defect", "of": {"defect": "O vacancy", "site": ["O", "1a", 0.6385, 0.0407, 0.01]}, "method": {"name": "DD-RSH-CAM supercell at one k-point, with the atoms held where r²SCAN left them after a search in PBEsol, and corrected for its size", "program": "VASP 6.6.1, with our DFT code for the band gap and the permittivities, and pydefect 0.10.1 for the correction", "known_error": "Seven anion vacancies' levels were 0.2 eV from measured ones on average."}, "notes": ["Charges from +2 to −2 were calculated, in a supercell of 66 atoms whose images lie 9.6 Å apart. There, at one mean-value k-point, away from Γ, VASP relaxed eleven defect structures with PBEsol, and then, with r²SCAN, the best at each charge that the defect held. A relaxation stops, often at its first step in the second functional, once it is predicted to gain under 4 meV more in the first or 8 meV in the second, and that gain is counted. One that runs out of steps may have up to 50 meV left. The size correction (after Kumagai and Oba) uses a static permittivity of 11.5 to 14.9 by axis. Of three sites it is on the one that is lowest at a charge of +2, by 0.43 and 1.79 eV in PBEsol. Its other charges were started only there, and on another site its levels may differ. Of the 14 sites that O has, only three were calculated.", "VASP then ran DD-RSH-CAM on four of the defect's structures and on the perfect cell, with the atoms held. Those are the states that were stable in r²SCAN or might become so, and the hybrid hasn't tested any other charge. The valence-band top is the perfect cell's highest level, moved by r²SCAN's step from its k-point to the true top, and the gap of 7.9 eV is DD-RSH-CAM's by our DFT code. DD-RSH-CAM's share of exact exchange falls from 100% at short range to 29% at long range, which is the inverse of the crystal's electronic permittivity, and is half way between at 0.3 Å.", "Only the nearest neighbours are listed, so longer bonds may be left out.", "In our tests on nine oxides of Zn, Cd or main-group metals, DD-RSH-CAM's gap was always wider than the measured one, by 0.7 eV on average. So this gap may be too wide, and levels may lie nearer one edge or both than is given.", "The remaining notes are on the crystal's structure and ground state.", "The gap in r²SCAN is typically 20 to 30% too narrow, by our tests."], "caution": "Some of these results are doubtful; see the notes after them.", "values": {"host_band_gap_eV": 7.87, "stable_charges": [2, 0, -1], "transition_levels": [{"charges": "+2/0", "above_valence_band_eV": 4.97, "below_conduction_band_eV": 2.9}, {"charges": "0/-1", "above_valence_band_eV": 7.02, "below_conduction_band_eV": 0.85}]}, "structure": {"cell": {"a": 6.768, "b": 6.952, "c": 6.988, "alpha": 63.68, "beta": 88.03, "gamma": 88.82}, "sites": [["La", "1a", 0, 0, 0], ["La", "1a", 0.0624, 0.5271, 0.481], ["La", "1a", 0.3081, 0.003, 0.4921], ["La", "1a", 0.5745, 0.4412, 0.8538], ["Si", "1a", 0.1111, 0.4818, 0.9661], ["Si", "1a", 0.4614, 0.8725, 0.0539], ["Si", "1a", 0.5766, 0.4371, 0.3561], ["Si", "1a", 0.8082, 0.0183, 0.497], ["O", "1a", 0.0267, 0.6077, 0.0987], ["O", "1a", 0.2397, 0.6227, 0.7421], ["O", "1a", 0.2565, 0.2794, 0.0967], ["O", "1a", 0.3138, 0.9631, 0.857], ["O", "1a", 0.3205, 0.8202, 0.2652], ["O", "1a", 0.3667, 0.3552, 0.4779], ["O", "1a", 0.5556, 0.6257, 0.107], ["O", "1a", 0.6385, 0.0407, 0.01], ["O", "1a", 0.6437, 0.8488, 0.6441], ["O", "1a", 0.6755, 0.2317, 0.3233], ["O", "1a", 0.7085, 0.5079, 0.4982], ["O", "1a", 0.9316, 0.3906, 0.874], ["O", "1a", 0.9541, 0.9165, 0.3747], ["O", "1a", 0.9636, 0.1155, 0.6073]], "relaxed_in": "r²SCAN", "starting_structure": "a guess, made by putting other elements into another crystal's structure, and relaxing or resizing it with learned potentials"}, "ground_state": {"method": "r²SCAN", "program": "our DFT code", "energy_above_hull_meV_per_atom": 18, "magnetic_order": "none"}, "notes_on_the_results": {"notes": ["As the Fermi level rises through the gap, the defect's charge goes from +2 to 0, then −1. (+2/0) lies 4.97 eV above the valence-band top and 2.90 eV below the conduction-band bottom. It takes more than one electron at once (negative U), and there the charge +1 lies 0.43 eV higher. (0/−1) lies 7.02 eV above the valence-band top and 0.85 eV below the conduction-band bottom.", "Counting from the valence-band top, the study from r²SCAN's energies, in HSE06's gap of 6.2 eV, has (+2/0) at 3.52 eV; (0/−1) at 5.69 eV. That puts (+2/0) 2.64 eV and (0/−1) 0.47 eV below HSE06's conduction-band bottom. Not all of that study's levels are settled.", "At a charge of +2, one Si atom nearby moves 1.1 Å away from the site, and then has 4 O at 1.58 to 1.76 Å. At a charge of 0, its nearest Si (at first 1.62 Å away) moves about 0.2 Å inwards. At a charge of −1, with one unpaired electron and 77% of the atoms' spin on two La, its nearest Si (at first 1.62 Å away) moves about 0.2 Å inwards.", "At a charge of +1, DD-RSH-CAM leaves a force of 0.9 eV/Å, net of any in the perfect cell, on an atom of a localised state that misses being stable by 0.43 eV, so that state might gain up to some tenths of an eV by relaxing.", "Much of the conduction-band bottom lies on La, whose 4f levels r²SCAN misplaces, so the defect's levels are less sure than usual.", "The remaining notes are on the crystal's structure and ground state.", "The crystal lies 18 meV per atom above another structure of this formula, in space group P4_1."]}, "run_times": {"this_property": ["Our DFT code, r²SCAN DFPT permittivity and Born charges with their ground state (22 atoms, 36 k-points, further k-points of its own for the field's response): 20 s on 16 vCPUs (AMD EPYC).", "Our DFT code, RPA@r²SCAN dielectric matrix at one q-point with its ground state (22 atoms, 4 k-points, 1,229 empty bands, 150 eV screening cutoff): 1.7 min on 16 vCPUs (Intel Xeon).", "Our DFT code, DD-RSH-CAM single point (22 atoms, 3×3×3 k-mesh): 2.9 min on 16 vCPUs (Intel Xeon).", "Our DFT code, DD-RSH-CAM's screened stand-in single point with band energies (22 atoms, 3×3×3 k-mesh, bands at 2 k-points): 5.8 min on 16 vCPUs (Intel Xeon).", "Our DFT code, r²SCAN single point (22 atoms, 36 k-points): 34 s on 4 vCPUs (Intel Xeon).", "Our DFT code, HSE06 single point with band energies (22 atoms, 3×3×3 k-mesh, bands at 2 k-points): 97 s on 16 vCPUs (AMD EPYC).", "Our DFT code, r²SCAN single point with band energies (22 atoms, 72 k-points, bands at 4 k-points): 18 s on 16 vCPUs (Intel Xeon).", "Our DFT code, r²SCAN DFPT Γ-point phonons, permittivity and Born charges with their ground state (22 atoms, 36 k-points, further k-points of its own for the field's response): 75 s on 16 vCPUs (AMD EPYC).", "pydefect, finite-size charge corrections, 15 runs: 1 to 5 s each on 4 vCPUs, summing to 37 s.", "Its runs, timed or not, include those on the perfect crystal, and the semilocal search for the defect's structures."]}}